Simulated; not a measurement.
{"formula": "YFeGe", "space_group": "I4/mmm", "property": "electric field gradients and quadrupole couplings", "method": {"name": "r²SCAN", "program": "dft", "known_error": "In our tests on 74 crystals, none a known magnet or with a U, 83 quadrupole couplings lay typically 10% from the measured ones, but small ones can be far off, and in four salts with nearly degenerate d orbitals Fe's Mössbauer splittings were mostly 1.6 to 3 times too large."}, "notes": ["The gradients are for atoms at rest. Vzz is the tensor's principal value of largest size. A coupling is the size of eQVzz/h, for the isotope's tabulated quadrupole moment Q (Stone, IAEA, INDC(NDS)-0833, 2021).", "The gradients are those of the magnetic state, whose order, uneven filling of the orbitals or slight distortion can give a site a gradient or an asymmetry that the structure's symmetry forbids. Where it makes a site's atoms differ, the largest is given. An NQR line leaves out the hyperfine field of that order, which would split it.", "The remaining notes are on the crystal's structure and ground state.", "r²SCAN puts the magnetic metals Cr, Fe and Co too low in energy beside many of their compounds, so one that has been made can seem unstable, most of all where that element is among its competing phases.", "r²SCAN can give a metal moments that are too large, or that the real one lacks, and can choose the wrong order."], "caution": "Some of these results are doubtful; see the notes after them.", "values": {"sites": {"Y": {"Vzz_1e21_V_per_m2": -0.99, "asymmetry": 0.0}, "Fe": {"Vzz_1e21_V_per_m2": -0.85, "asymmetry": 0.67}, "Ge": {"Vzz_1e21_V_per_m2": 3.74, "asymmetry": 0.0, "Vzz_axis": "along c", "isotope": "73Ge", "quadrupole_coupling_size_MHz": 17.7, "highest_NQR_line_MHz": 2.95}}}, "structure": {"cell": {"a": 3.951, "c": 14.582}, "sites": [["Y", "4e", 0, 0, 0.1675], ["Fe", "4c", 0, 0.5, 0], ["Ge", "4e", 0, 0, 0.3889]], "relaxed_in": "r²SCAN", "starting_structure": "a calculated one from the Alexandria database"}, "ground_state": {"method": "r²SCAN", "program": "dft", "energy_above_hull_meV_per_atom": 125, "magnetic_order": "ferromagnetic"}, "notes_on_the_results": {"notes": ["By Löwdin's projections, Ge's p orbital along the axis of Vzz holds 1.11 electrons, and the two across it 1.14 each on average. These counts move charge from anions to cations, so they compare only between sites with like neighbours, and to about 0.03 electron. In our tests an imbalance of under 0.2 electron followed the gradient poorly.", "At Y and Fe, a coarser mesh of k-points may change the gradient by up to a quarter, or by 0.04 × 10²¹ V/m² where it is small.", "The remaining notes are on the crystal's structure and ground state.", "Another structure of this formula, one built by analogy with a form of ScFeGe, in space group P-62m, lies 18 meV per atom below the crystal."]}, "run_times": {"this_property": ["r²SCAN single point with electric field gradients, 2 runs (6 atoms, spin-polarised): 32 s (1,728 k-points) and 75 s (3,456 k-points) on 16 vCPUs (Intel Xeon).", "r²SCAN single point (6 atoms, 800 k-points, spin-polarised): 62 s on 4 vCPUs (Intel Xeon).", "Together these used 33 vCPU-minutes."]}}